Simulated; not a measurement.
{"formula": "SrCa2Mg2", "space_group": "P4/mbm", "property": "optical response and colour of a metal", "method": {"name": "r²SCAN", "program": "dft", "known_error": "In our tests on 21 metals, its reflectance near 633 nm missed the measured one by 4 percentage points in the median, but by 19 to 28 in copper, TiN and AuAl₂, and in an earlier test by 38 in VN."}, "notes": ["The spectrum is that of independent particles, without local fields or spin–orbit coupling. The free electrons' damping isn't calculated, but taken as 0.1 eV. The transitions between bands are smeared by 0.1 eV, and their lifetimes, which would smooth peaks and dips, are left out.", "A reflectance is a flat surface's at normal incidence, and the colour is that of its mirror reflection in daylight. They and ε are means over polarisations. The film is free-standing and has that mean ε, and the sunlight is AM1.5G. The sphere is far smaller than the wavelength, and a value for a range is a mean over photon energy. The dip is the lowest clear local minimum from 390 to 750 nm, and its place is only rough.", "The lowest plasmon is taken as the first energy at which ε₁ rises through zero with an ε₂ under 2, or under 5 if that zero is sharp. The strongest peak of energy loss can lie far higher. Over 8 eV ε₁ often grazes zero, so the plasmon can be many eV wide, and another zero could have counted. Its energy hasn't been tested against measurement."], "structure": {"cell": {"a": 9.713, "c": 3.738}, "sites": [["Sr", "2a", 0, 0, 0], ["Ca", "4g", 0.1305, 0.6305, 0], ["Mg", "4h", 0.3355, 0.8355, 0.5]], "relaxed_in": "r²SCAN", "starting_structure": "a calculated one from the Alexandria database"}, "values": {"unscreened_plasma_energy_of_free_electrons_eV": 3.43, "least_unscreened_plasma_energy_over_polarisations_eV": 3.02, "polarisation_of_plasmon_and_onset": "along c", "lowest_plasmon_eV": 9.17, "interband_onset_eV": null, "reflectance_percent": {"450 nm": 54, "550 nm": 66, "633 nm": 62, "650 nm": 63}, "permittivity_at_633_nm": {"ε1": -6.9, "ε2": 8.3}, "dip_in_reflectance": {"wavelength_nm": 630, "reflectance_percent": 62}, "interband_ε2": {"0.5 eV": 80, "0.75 eV": 41, "1 eV": 31, "1.25 eV": 17, "1.5 eV": 10, "2 eV": 8.2, "3 eV": 3.9, "5 eV": 2.3}, "plasmonic_quality_−ε1/ε2_at_633_nm": 0.84, "colour_CIELAB": {"L*": 84, "a*": -4, "b*": 8, "C*": 10}, "sunlight_absorbed_by_an_opaque_piece_percent": 31, "daylight_through_a_10_nm_film_percent": 48, "width_of_hyperbolic_range_eV": 0.0, "absorption_of_a_small_sphere_in_water_um2_per_um3": {"400 to 700 nm": 46, "700 to 1350 nm": 5.8}, "mean_interband_ε2_from_800_to_2500_nm": 32}, "ground_state": {"method": "r²SCAN", "program": "dft", "energy_above_hull_meV_per_atom": 68, "magnetic_order": "none"}, "notes_on_the_results": {"notes": ["The free electrons' plasma energy is 3.43 eV (3.0 across c and 4.1 along c). The plasmon is given for light polarised along c, where the crystal conducts best. With the transitions between bands, the lowest plasmon lies at 9.17 eV, where that polarisation's ε₁ rises through zero and ε₂, with the free electrons' part, is 0.16.", "For light polarised along c, the ε₂ of the transitions between bands is already over 1 at 0.3 eV, the lowest energy that is looked at, so no onset is given. A clear window, in which it stays under 1 just above the plasmon, is looked for only where the plasmon lies under 5 eV.", "At 633 nm, depending on the polarisation, it reflects 65% across c and 55% along c, a contrast of 10 points.", "Between 0.5 and 5 eV, a small sphere of it in water absorbs with its most prominent peak at 4.49 eV, where its cross-section for each volume is 153 μm² per μm³ and ε is −2.3 + 2.4i for the polarisation that absorbs most. The sphere's plasmon needs ε₁ near −3.5 and a small ε₂.", "The remaining notes are on the crystal's structure and ground state.", "Another structure of this formula, one from Alexandria in space group P2_1/m, lies 14 meV per atom below the crystal."]}, "run_times": {"this_property": ["r²SCAN single point with independent-particle optics (10 atoms, 192 k-points, 96-point k-mesh for the optics, 176 bands, k·p interpolation between the k-points): 2.1 min on 4 vCPUs (Intel Xeon)."]}}